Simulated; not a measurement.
{"formula": "Ca3Ga2Cl8", "space_group": "C2/m", "property": "orbital make-up of the electronic states", "method": {"name": "r²SCAN+rVV10, with Löwdin's projections of the states", "program": "our DFT code", "known_error": "In our tests on 61 crystals, our DFT code and VASP agreed within 0.05 eV on a centre and 1 point on a share nine times in ten, but another choice of orbitals often changes a share by 10 to 60% of itself, and typically moves a centre by 0.1 eV, or by 0.3 for an early metal's d and 0.7 for a metal's p."}, "notes": ["Our DFT code projects the states on free atoms' orbitals, made orthogonal by Löwdin's method, and our own script averages over energy, so counts and shares are approximate.", "A shell's centre is the mean energy of the middle 80% of its filled states, over all its element's atoms, and its marks are the means around their 10% and 90% points. Its count includes its share of the bonds, so a formally empty shell has one too.", "Energies are from the valence-band top, and states are counted down to −17 eV. A shell may have gaps between its marks, so its centre is a mean and needn't be a level. Weight in a distant band can pull a mark far out, and the centre too.", "The shares of the highest filled and the lowest empty state are means over any states that are degenerate with them. Those within 0.3 eV can differ, since a flatter band nearby can outweigh that state.", "The rest of the states lies in shells that aren't named, such as most elements' outer s, or in no orbital, as between the atoms. Most metals' empty p shells aren't projected on, so their neighbours' counts and shares take in part of that weight.", "The empty d shell of Ca is projected on for the shares, and not for the counts.", "The d shell of Ca is wide enough to take in part of the neighbours' states, so its weight in the filled states can be too high.", "The remaining notes are on the crystal's structure and ground state.", "The gap of a halide in r²SCAN+rVV10 is typically 25 to 35% too narrow, by our tests."], "structure": {"cell": {"a": 14.646, "b": 8.025, "c": 6.927, "beta": 108.92}, "sites": [["Ca", "2a", 0, 0, 0], ["Ca", "4h", 0, 0.2579, 0.5], ["Ga", "4i", 0.2828, 0, 0.8502], ["Cl", "4i", 0.1043, 0, 0.4065], ["Cl", "4i", 0.3862, 0, 0.5669], ["Cl", "8j", 0.1089, 0.2386, 0.9016]], "relaxed_in": "r²SCAN+rVV10", "starting_structure": "a calculated one from the Alexandria database"}, "values": {"filled_shells": {"Ga 4s": {"electrons_per_atom": 2.0, "centre_eV": -2.24, "lower_mark_eV": -4.3, "upper_mark_eV": -0.1}, "Ga 4p": {"electrons_per_atom": 0.8, "centre_eV": null, "lower_mark_eV": null, "upper_mark_eV": -1.7}, "Cl 3p": {"electrons_per_atom": 5.7, "centre_eV": -2.22, "lower_mark_eV": -3.2, "upper_mark_eV": -1.3}}, "shares_within_0.3_eV_of_the_valence_band_top_percent": {"Cl 3p": 48, "Ga 4s": 46, "Ca 3d": 3, "Ga 4p": 2, "the rest": 2}, "shares_within_0.3_eV_of_the_conduction_band_bottom_percent": {"Ga 4p": 69, "Ca 3d": 12, "Cl 3p": 4, "the rest": 14}, "shares_of_the_highest_filled_state_percent": {"Cl 3p": 49, "Ga 4s": 46, "Ca 3d": 2, "Ga 4p": 1, "the rest": 2}, "shares_of_the_lowest_empty_state_percent": {"Ga 4p": 73, "Ca 3d": 4, "Cl 3p": 2, "the rest": 21}}, "ground_state": {"method": "r²SCAN+rVV10", "program": "our DFT code", "energy_above_hull_meV_per_atom": 101, "magnetic_order": "none"}, "notes_on_the_results": {"notes": ["Part of Ga 4p lies far down, among the s bands, which pull its lower mark down to −14.3 eV, and can pull its centre too, which comes out at −4.61 eV, so neither is given as a value."]}, "run_times": {"this_property": ["Our DFT code, r²SCAN+rVV10 single point with density of states, 2 runs (13 atoms, 4×4×4 k-mesh, 576-point k-mesh for the density of states): 36 to 48 s each on 16 vCPUs (Intel Xeon).", "Of these, the runs added for the analysis of the shells (methods run: r²SCAN+rVV10) used 13 vCPU-minutes.", "Of these, the runs added for the analysis of the band edges (methods run: r²SCAN+rVV10) used 9.6 vCPU-minutes.", "A calculation may also rest on runs that weren't added for it."]}}